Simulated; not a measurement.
{"formula": "FeRh5Zn2B2", "space_group": "P4/mbm", "property": "electric field gradients and quadrupole couplings", "method": {"name": "r²SCAN", "program": "dft", "known_error": "In our tests on 74 crystals, none a known magnet or with a U, 83 quadrupole couplings lay typically 10% from the measured ones, but small ones can be far off, and in four salts with nearly degenerate d orbitals Fe's Mössbauer splittings were mostly 1.6 to 3 times too large."}, "notes": ["The gradients are for atoms at rest. Vzz is the tensor's principal value of largest size. A coupling is the size of eQVzz/h, for the isotope's tabulated quadrupole moment Q (Stone, IAEA, INDC(NDS)-0833, 2021). A site's number counts its element's sites in the structure's order.", "The remaining notes are on the crystal's structure and ground state.", "r²SCAN puts the magnetic metals Cr, Fe and Co too low in energy beside many of their compounds, so one that has been made can seem unstable, most of all where that element is among its competing phases.", "r²SCAN can give a metal moments that are too large, or that the real one lacks, and can choose the wrong order."], "values": {"sites": {"Fe": {"Vzz_1e21_V_per_m2": -3.15, "asymmetry": 0.35}, "Rh1": {"Vzz_1e21_V_per_m2": -4.11, "asymmetry": 0.27}, "Rh2": {"Vzz_1e21_V_per_m2": null}, "Zn": {"Vzz_1e21_V_per_m2": -1.24, "asymmetry": 0.18, "isotope": "67Zn", "quadrupole_coupling_size_MHz": 3.64, "highest_NQR_line_MHz": 1.09}, "B": {"Vzz_1e21_V_per_m2": 0.43, "asymmetry": 0.7, "Vzz_axis": "at right angles to c", "isotope": "11B", "quadrupole_coupling_size_MHz": 0.425, "highest_NQR_line_MHz": 0.229}}}, "structure": {"cell": {"a": 9.264, "c": 2.864}, "sites": [["Fe", "2a", 0, 0, 0], ["Rh", "2c", 0, 0.5, 0.5], ["Rh", "8j", 0.0728, 0.2136, 0.5], ["Zn", "4g", 0.177, 0.677, 0], ["B", "4g", 0.3732, 0.8732, 0]], "relaxed_in": "r²SCAN", "starting_structure": "a calculated one from the Alexandria database"}, "ground_state": {"method": "r²SCAN", "program": "dft", "energy_above_hull_meV_per_atom": 66, "magnetic_order": "antiferromagnetic"}, "notes_on_the_results": {"notes": ["In 10²¹ V/m², Vzz comes out as −1.81 (asymmetry 0.39) at Rh2. That isn't given as a value, since it changes much with the k-points.", "By Löwdin's projections, B's p orbital along the axis of Vzz holds 0.87 electrons, and the two across it 0.86 each on average. These counts move charge from anions to cations, so they compare only between sites with like neighbours, and to about 0.03 electron. In our tests an imbalance of under 0.2 electron followed the gradient poorly.", "At Fe, Rh1 and Zn, a coarser mesh of k-points may change the gradient by up to a quarter, or by 0.04 × 10²¹ V/m² where it is small.", "The gradients are those of the magnetic state, whose order, uneven filling of the orbitals or slight distortion can give a site a gradient or an asymmetry that the structure's symmetry forbids. Where it makes a site's atoms differ, the largest is given. Vzz runs from −1.81 to −1.74 at Rh2 and from −1.24 to −1.19 at Zn. An NQR line leaves out the hyperfine field of that order, which would split it."]}, "run_times": {"this_property": ["r²SCAN single point with electric field gradients, 2 runs (40 atoms, spin-polarised): 82 s (126 k-points) and 1.7 min (198 k-points) on 16 vCPUs (Intel Xeon).", "r²SCAN single point (40 atoms, 176 k-points, spin-polarised): 2.1 min on 16 vCPUs (Intel Xeon).", "Together these used 83 vCPU-minutes."]}}